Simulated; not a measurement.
{"formula": "Ba3LaBiS6", "space_group": "R-3c", "property": "electric field gradients and quadrupole couplings", "method": {"name": "r²SCAN+rVV10", "program": "dft", "known_error": "In our tests on 74 crystals, 83 quadrupole couplings of various elements lay typically 10% from the measured ones, and within 25% four times in five, though small ones can be far off."}, "notes": ["The gradients are for atoms at rest. Vzz is the tensor's principal value of largest size. A coupling is the size of eQVzz/h, for the isotope's tabulated quadrupole moment Q (Stone, IAEA, INDC(NDS)-0833, 2021, and for Bi arXiv:2503.19488). The gradients are calculated with harder PAW data than usual, which can change the gradients at elements other than Bi by about a tenth.", "Spin–orbit coupling is left out, which can move the gradients at and beside Bi. In our tests it moved some heavy elements' by next to nothing, and Bi's in Bi₂Se₃ by over half.", "The remaining notes are on the crystal's structure and ground state.", "Without spin–orbit coupling, the gap in r²SCAN+rVV10 of a compound of Pb, Bi or Po can be far wider than the real one, as it is in PbTe and Bi₂Te₃.", "With spin–orbit coupling a gap in r²SCAN+rVV10 is usually too narrow, so it needn't be nearer the real one than the gap without."], "caution": "Some of these results are doubtful; see the notes after them.", "values": {"sites": {"Ba": {"Vzz_1e21_V_per_m2": -3.55, "asymmetry": 0.84, "isotope": "137Ba", "quadrupole_coupling_size_MHz": 20.3, "highest_NQR_line_MHz": 11.3}, "La": {"Vzz_1e21_V_per_m2": -12.4, "asymmetry": 0.0, "isotope": "139La", "quadrupole_coupling_size_MHz": 61.6, "highest_NQR_line_MHz": 13.2}, "Bi": {"Vzz_1e21_V_per_m2": -3.31, "asymmetry": 0.0, "Vzz_axis": "along c", "isotope": "209Bi", "quadrupole_coupling_size_MHz": 33.8, "highest_NQR_line_MHz": 5.63}, "S": {"Vzz_1e21_V_per_m2": 4.48, "asymmetry": 0.24, "isotope": "33S", "quadrupole_coupling_size_MHz": 7.52, "highest_NQR_line_MHz": 3.79}}}, "structure": {"cell": {"a": 12.252, "c": 14.537}, "sites": [["Ba", "18e", 0.3806, 0, 0.25], ["La", "6a", 0, 0, 0.25], ["Bi", "6b", 0, 0, 0], ["S", "36f", 0.0273, 0.1911, 0.3822]], "relaxed_in": "r²SCAN+rVV10", "starting_structure": "a guess, made by putting other elements into another crystal's structure, and relaxing or resizing it with learned potentials"}, "ground_state": {"method": "r²SCAN+rVV10", "program": "dft", "energy_above_hull_meV_per_atom": 0, "magnetic_order": "none"}, "notes_on_the_results": {"notes": ["By Löwdin's projections, Bi's p orbital along the axis of Vzz holds 0.73 electrons, and the two across it 0.72 each on average. These counts move charge from anions to cations, so they compare only between sites with like neighbours, and to about 0.03 electron. In our tests an imbalance of under 0.2 electron followed the gradient poorly.", "Where the asymmetry is near 1, Vzz's sign and axis say little."]}, "run_times": {"this_property": ["r²SCAN+rVV10 single point with electric field gradients (22 atoms, 80 k-points, 800 eV cutoff): 32 s on 16 vCPUs (AMD EPYC).", "r²SCAN+rVV10 single point (22 atoms, 80 k-points): 15 s on 16 vCPUs (AMD EPYC).", "Together these used 13 vCPU-minutes."]}}